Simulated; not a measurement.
{"formula": "KPrSiSe4", "space_group": "P2_1", "property": "refractive index and optical absorption", "method": {"name": "r²SCAN+rVV10 by independent particles, moved to HSE06's gap, without excitons, local fields, phonons or spin–orbit coupling", "program": "our DFT code"}, "notes": ["The 4f electrons of Pr are held in the core, so every transition from or to them is missing, and the real crystal can absorb light below these onsets.", "The onsets share the error of HSE06's gap. In our tests on six semiconductors with 4f electrons in the core, HSE06's gap was narrower than the measured one, mostly an edge of absorption, by 0.35 eV on average and by up to 0.6.", "Coordinates of k are in the reciprocal axes of the conventional cell.", "The remaining notes are on the crystal's structure and ground state.", "Pr is calculated as trivalent, with its 4f electrons held in the core, so their moment and levels are left out. Its PAW file is pslibrary's, regenerated with an added f projector that was set by agreement with VASP.", "The gap in r²SCAN+rVV10 is usually too narrow, but the 4f levels that are left out, above all Pr's and Tb's, can really lie inside a wide gap, and make the real one narrower still."], "structure": {"cell": {"a": 6.778, "b": 6.969, "c": 8.874, "beta": 107.9}, "sites": [["K", "2a", 0.2337, 0, 0.4348], ["Pr", "2a", 0.2706, 0.009, 0.9478], ["Si", "2a", 0.2851, 0.4796, 0.1865], ["Se", "2a", 0.0895, 0.478, 0.3492], ["Se", "2a", 0.093, 0.4382, 0.9287], ["Se", "2a", 0.4751, 0.7402, 0.7631], ["Se", "2a", 0.4856, 0.7476, 0.2229]], "relaxed_in": "r²SCAN+rVV10", "starting_structure": "a calculated one from the Materials Project"}, "values": {"refractive_index_at_long_wavelengths": 2.33, "electronic_permittivity": 5.42, "refractive_index_at_589_nm": 2.46, "refractive_index_at_589_nm_by_polarisation": {"nearly perpendicular to the ab plane": 2.39, "along b": 2.46, "at 7° from a": 2.51}, "birefringence_at_long_wavelengths": 0.092, "birefringence_at_589_nm": 0.121, "abbe_number": 13, "onset_of_direct_absorption_at_1_per_μm_eV": 3.21, "onset_above_band_gap_eV": 0.28, "onset_of_direct_absorption_at_10_per_μm_eV": 3.68, "direct_absorption_at_589_nm_per_μm": 0, "efficiency_of_an_ideal_solar_cell_0.5_μm_thick_by_direct_absorption_percent": 2.7}, "ground_state": {"method": "r²SCAN+rVV10", "program": "our DFT code", "energy_above_hull_meV_per_atom": 0, "magnetic_order_without_4f_moments": "none"}, "notes_on_the_results": {"notes": ["Every transition is moved up by 0.52 eV, which makes the least direct gap 3.03 eV, as in HSE06. The band gap in HSE06 is 2.93 eV, and without phonons nothing is absorbed between the two.", "The transition across r²SCAN+rVV10's least direct gap, at the zone-boundary point k = (0.5, 0, −0.5), is forbidden or nearly so: its Kane energy 2|p|²/m is under 0.01 eV. The first transition at that point whose mean Kane energy is 1 eV or more lies 0.93 eV higher.", "Some polarisation reaches 1 per μm at 3.11 eV, and at 3.30 eV all of them do, a spread of 0.19 eV. The first polarisation lies along b and the last at 41° from c, 90° apart.", "Up to 10 eV, the mean ε₂, smoothed, has a peak of 9.0 at 6.9 eV.", "Sunlight (AM1.5G) offers 2.3 mA/cm² above the band gap of 2.93 eV, of which a film 500 nm thick on a mirror, with no reflection at its front, absorbs 1.1 by direct transitions. With only the radiative loss of a perfect absorber with that gap, a film's efficiency would be 2.7%."], "on_the_method": {"known_error": "We have no test with 4f electrons held in the core, and in our tests on 54 other crystals with direct gaps over 1.2 eV, it missed the refractive index measured below the gap by 3% on average."}}, "run_times": {"this_property": ["Our DFT code, HSE06 single point with band energies (14 atoms, 24 k-points, bands at 8 k-points): 4.2 min on 16 vCPUs (AMD EPYC).", "Our DFT code, r²SCAN+rVV10 single point with independent-particle optics, 2 runs (14 atoms, 48 k-points): 56 s (1 k-point for the optics, 41 empty bands) and 8.6 min (81 empty bands) on 4 vCPUs (AMD EPYC).", "Together these used 1.7 vCPU-hours."]}}